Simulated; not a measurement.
{"material": "amorphous Sn₆₆Zn₂₉Si₅ oxide", "family": "amorphous oxide semiconductors", "design": {"base": "Sn", "second": "Si", "second_percent": 5, "third": "Zn", "third_percent": 29, "fourth": null, "fourth_percent": 0}, "nominal_atomic_percent": {"O": 63.1, "Si": 1.85, "Sn": 24.35, "Zn": 10.7}, "method": "One cell of this glass, which learned potentials quenched from the melt and DFT then relaxed. One cell's values scatter about the glass's. Springs kept the hot anions from pairing. So fast a quench leaves more disorder than a real glass has, and the composition may really crystallise or unmix. VASP then calculated the cells in r²SCAN+rVV10 at one k-point, without spin. A cell counts as relaxed if no force is over 0.15 eV/Å. A learned potential proposes how the ions follow a strain or a field, and directions in which it slides are pinned. That can leave one cell's modulus a fifth too high. The moduli are Voigt's averages, an upper bound. Neighbours are counted within 1.32 times the cation's usual distance to its three nearest anions, and their means are over the cations. The mean bond length averages each kind of bond's median. The formation energy is from the elements' crystals and molecules, whose runs had their own cutoff and k-meshes, with no correction. The electrons' responses are plain r²SCAN's. ε∞ is from our DFT code, by perturbation theory on a 3×3×3 mesh, with the cells as VASP had relaxed them. The ions' part of κ is VASP's, with Born charges from a finite field at one k-point. The spectrum is VASP's, of independent electrons on a 3×3×3 mesh, with the empty bands raised by HSE06's shift. Tauc's line is fitted where α is 30,000 to 200,000 per cm, and no gap is given where it ends well below the cells' lowest transitions. The index is at 633 nm, from our DFT code's ε∞, with that spectrum's dispersion.", "check_against_measurements": {"summary": "Against measurements on dense films and bulk glasses of oxides and oxynitrides, this method's mean error, and its root-mean-square error in a change, were: density 1% low and 5% (45 cases); Young's modulus 18% low and 21% (29 cases); index 1% high and 3% (34 cases); dielectric constant κ 3% low and 37% (76 cases); Tauc gap 13% low and 23% (31 cases, and 1 with no value). Over amorphous materials of all sorts, they were 1% high and 2% for 50 bond lengths, and 1% high and 13% for 53 coordination numbers. No formation energy or thermal conductivity was compared. Those cases had ε∞ from VASP's finite field at one k-point, so the index and κ with our DFT code's ε∞ haven't been compared with measurements.", "properties": {"density": {"bar": "met", "least_change_taken_as_resolved": "12%"}, "Young's modulus": {"bar": "missed, with an error in a change of 21% (23% among films), against a bar of 11% and 64% for predicting no change", "least_change_taken_as_resolved": "26%"}, "refractive index": {"bar": "missed, with an error in a change of 4.1% among films, against a bar of 3.5% and 19% for predicting no change", "least_change_taken_as_resolved": "7%"}, "dielectric constant κ": {"bar": "missed, with an error in a change of 37% (45% among films), against a bar of 15% and 90% for predicting no change", "least_change_taken_as_resolved": "57%"}, "mean bond length": {"bar": "missed, with an error in a change of 2.7% among films, against a bar of 2% and 22% for predicting no change", "least_change_taken_as_resolved": "4%"}, "mean coordination number": {"bar": "missed, with an error in a change of 13% (15% among films), against a bar of 10% and 69% for predicting no change", "least_change_taken_as_resolved": "17%"}}}, "atoms_in_the_cell": {"O": 63, "Si": 1, "Sn": 25, "Zn": 11}, "density_g_per_cm3": 6.278, "youngs_modulus_gpa": 120.671, "mean_coordination": 5.297, "mean_bond_length_angstrom": 2.037, "formation_energy_ev_per_atom": -1.771, "static_dielectric_constant": 15.142, "refractive_index": 2.099, "bulk_modulus_gpa": 123.013, "shear_modulus_gpa": 45.144, "electronic_dielectric_constant": 4.198, "hse06_gap_between_levels_at_gamma_ev": 2.495, "failures": [], "structure_from_the_learned_potential": {"cubic_cell_side_angstrom": 10.799, "positions_angstrom": {"O": [[7.734, 4.156, 1.453], [1.094, 9.291, 10.159], [3.081, 6.975, 2.733], [4.635, 8.523, 5.234], [3.569, 9.275, 8.21], [5.543, 5.953, 4.973], [3.649, 0.406, 4.0], [0.002, 2.814, 7.034], [7.659, 3.219, 4.311], [7.047, 5.611, 9.502], [8.123, 6.001, 3.487], [9.476, 7.005, 9.587], [7.127, 0.053, 0.273], [3.677, 2.374, 9.489], [7.94, 4.877, 6.393], [3.016, 1.983, 1.862], [5.094, 2.57, 5.152], [9.422, 1.076, 5.611], [6.49, 7.321, 7.234], [8.9, 9.461, 9.662], [8.931, 1.634, 2.361], [9.863, 1.054, 8.723], [9.93, 4.169, 9.523], [2.75, 3.465, 6.691], [3.409, 10.742, 10.67], [0.612, 0.996, 2.958], [1.073, 7.566, 7.975], [0.82, 1.964, 0.292], [10.436, 6.918, 4.436], [4.602, 4.626, 10.422], [5.975, 7.104, 1.18], [7.677, 2.225, 7.331], [1.575, 0.968, 8.436], [2.182, 9.745, 2.085], [10.399, 9.595, 6.315], [5.484, 2.162, 1.009], [7.767, 8.428, 4.503], [7.772, 9.981, 7.494], [6.625, 0.175, 5.246], [3.85, 7.818, 10.746], [1.879, 8.573, 4.988], [10.205, 3.883, 4.702], [9.577, 9.97, 3.563], [9.015, 7.479, 6.725], [2.03, 3.276, 4.188], [8.429, 8.371, 1.418], [6.388, 8.317, 9.667], [5.092, 4.606, 2.708], [4.042, 0.826, 6.772], [5.828, 0.727, 8.627], [1.622, 4.246, 9.011], [10.783, 7.486, 1.753], [2.321, 4.487, 1.472], [5.257, 9.703, 2.155], [1.311, 6.628, 10.39], [5.373, 3.509, 7.85], [2.202, 6.048, 5.596], [1.545, 0.762, 5.529], [3.912, 6.307, 8.507], [10.593, 4.201, 1.983], [7.654, 2.376, 10.046], [10.325, 10.42, 1.095], [0.007, 5.541, 6.905]], "Si": [[9.926, 0.383, 2.502]], "Sn": [[0.196, 5.798, 8.91], [2.488, 7.949, 9.326], [0.371, 7.595, 6.105], [1.124, 4.31, 5.776], [0.143, 0.637, 6.962], [1.863, 10.263, 4.0], [10.146, 8.471, 0.107], [3.567, 4.176, 8.501], [3.609, 0.489, 8.72], [7.935, 0.501, 9.17], [8.05, 8.07, 8.409], [1.28, 2.936, 2.252], [5.942, 1.54, 6.679], [9.3, 7.81, 3.143], [1.51, 0.079, 0.533], [0.385, 2.605, 9.195], [3.669, 6.908, 4.592], [8.887, 3.056, 5.99], [8.964, 4.022, 3.037], [5.326, 6.534, 10.099], [6.652, 9.007, 0.786], [3.198, 1.985, 5.292], [7.455, 6.652, 5.53], [4.123, 3.641, 1.323], [8.456, 10.086, 5.546]], "Zn": [[5.872, 4.095, 4.39], [5.261, 10.056, 4.223], [6.797, 4.732, 7.856], [7.409, 1.9, 1.195], [3.7, 8.465, 1.741], [4.896, 8.384, 7.155], [8.234, 4.288, 10.387], [4.423, 0.602, 1.527], [6.62, 5.652, 2.168], [1.528, 6.247, 1.586], [5.693, 2.488, 9.747]]}}, "structure_relaxed_by_dft": {"cubic_cell_side_angstrom": 10.77, "positions_angstrom": {"O": [[7.689, 4.145, 1.459], [1.088, 9.28, 10.119], [3.073, 6.95, 2.725], [4.619, 8.483, 5.222], [3.56, 9.254, 8.187], [5.549, 5.927, 4.95], [3.631, 0.387, 3.978], [0.01, 2.813, 7.015], [7.634, 3.201, 4.309], [7.034, 5.608, 9.481], [8.103, 5.984, 3.476], [9.445, 6.985, 9.569], [7.115, 0.058, 0.281], [3.664, 2.376, 9.473], [7.952, 4.859, 6.387], [2.989, 1.963, 1.846], [5.081, 2.542, 5.119], [9.403, 1.074, 5.591], [6.478, 7.279, 7.216], [8.883, 9.447, 9.621], [8.895, 1.636, 2.375], [9.832, 1.059, 8.701], [9.897, 4.164, 9.495], [2.743, 3.44, 6.672], [3.414, 10.705, 10.644], [0.604, 1.004, 2.954], [1.074, 7.548, 7.948], [0.798, 1.969, 0.295], [10.408, 6.881, 4.421], [4.597, 4.616, 10.385], [5.958, 7.083, 1.178], [7.658, 2.212, 7.316], [1.579, 0.964, 8.425], [2.155, 9.714, 2.073], [10.366, 9.566, 6.318], [5.467, 2.159, 1.014], [7.743, 8.4, 4.49], [7.732, 9.95, 7.465], [6.618, 0.178, 5.213], [3.837, 7.798, 10.72], [1.855, 8.546, 4.974], [10.188, 3.864, 4.675], [9.563, 9.934, 3.56], [9.0, 7.458, 6.707], [2.029, 3.268, 4.164], [8.402, 8.353, 1.413], [6.365, 8.304, 9.637], [5.029, 4.599, 2.717], [4.027, 0.814, 6.751], [5.814, 0.725, 8.608], [1.623, 4.242, 8.983], [10.757, 7.477, 1.748], [2.305, 4.476, 1.449], [5.249, 9.676, 2.16], [1.306, 6.615, 10.362], [5.361, 3.493, 7.808], [2.215, 6.013, 5.575], [1.536, 0.76, 5.518], [3.903, 6.298, 8.467], [10.549, 4.202, 1.963], [7.643, 2.381, 10.021], [10.294, 10.4, 1.089], [0.018, 5.526, 6.882]], "Si": [[9.894, 0.385, 2.499]], "Sn": [[0.195, 5.787, 8.885], [2.478, 7.938, 9.3], [0.366, 7.576, 6.089], [1.127, 4.292, 5.755], [0.145, 0.634, 6.954], [1.836, 10.231, 3.987], [10.118, 8.461, 0.104], [3.562, 4.167, 8.463], [3.611, 0.489, 8.701], [7.91, 0.509, 9.145], [8.027, 8.047, 8.386], [1.262, 2.938, 2.241], [5.928, 1.524, 6.65], [9.277, 7.784, 3.129], [1.515, 0.092, 0.527], [0.383, 2.607, 9.172], [3.685, 6.858, 4.573], [8.874, 3.044, 5.977], [8.932, 4.012, 3.03], [5.311, 6.522, 10.068], [6.627, 8.987, 0.786], [3.188, 1.966, 5.267], [7.454, 6.622, 5.515], [4.1, 3.625, 1.306], [8.436, 10.055, 5.533]], "Zn": [[5.857, 4.068, 4.374], [5.254, 10.013, 4.21], [6.788, 4.716, 7.84], [7.387, 1.899, 1.201], [3.68, 8.451, 1.741], [4.88, 8.342, 7.145], [8.213, 4.295, 10.375], [4.415, 0.599, 1.537], [6.571, 5.637, 2.191], [1.524, 6.239, 1.578], [5.685, 2.498, 9.722]]}}, "run_times": ["r²SCAN response to a field in our DFT code, 4 runs (98 to 100 atoms): 28 to 32 s each on one H100."]}